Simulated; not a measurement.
{"formula": "CoGeF6", "space_group": "R-3", "property": "effective masses", "method": {"name": "r²SCAN+U without spin–orbit coupling or phonons, as the bare bands' conductivity masses, averaged over each edge's carriers at 300 K", "program": "The DFT code and BoltzTraP2 26.3.1"}, "notes": ["A carrier's mass is the harmonic mean over directions.", "The distance to the next band is the least at one k-point, among the states within 0.1 eV of the edge.", "The moments are held in their order, which a real crystal may have lost at 300 K. Another order, even of nearly the same energy, can halve or double a heavy mass.", "Values are capped at 50 mₑ. A heavier mass is only rough, and the interpolation's noise can make it far too light.", "These masses can depend strongly on the U, and with the same U two codes differed by a quarter in one of our tests. Real carriers in such a crystal may hop as small polarons, which are left out.", "The remaining notes are on the crystal's structure and ground state.", "In our tests on five chlorides and bromides, the gap in r²SCAN with a U was up to 1.5 eV too narrow. We have tested no fluoride, whose gap may be several eV too narrow.", "r²SCAN+U can choose the wrong magnetic order, or give one to a crystal that really has none."], "caution": "Some of these results are doubtful; see the notes after them.", "structure": {"cell": {"a": 4.989, "c": 13.224}, "sites": [["Co", "3a", 0, 0, 0], ["Ge", "3b", 0, 0, 0.5], ["F", "18f", 0.0256, 0.386, 0.2452]], "relaxed_in": "r²SCAN+U (U = 2.3 eV on Co)", "starting_structure": "a calculated one, made by putting other elements into a structure from the Materials Project or the Crystallography Open Database and relaxing it with the learned potential PET-OMat"}, "values": {"electron_mass_mₑ": "over 50", "electron_masses_by_direction_mₑ": {"in the ab plane": "over 50", "along c": "over 50"}, "electron_density_of_states_mass_mₑ": 33, "effective_density_of_conduction_states_at_300_K_per_cm3": 4.7e+21, "distance_to_the_next_conduction_band_of_its_spin_eV": 0.28, "hole_mass_mₑ": 42, "hole_masses_by_direction_mₑ": {"in the ab plane": 28, "along c": "over 50"}, "hole_density_of_states_mass_mₑ": 32, "effective_density_of_valence_states_at_300_K_per_cm3": 4.5e+21, "distance_to_the_next_valence_band_of_its_spin_eV": 0.0}, "ground_state": {"method": "r²SCAN+U", "program": "dft", "energy_above_hull_meV_per_atom": 0, "magnetic_order": "antiferromagnetic"}, "notes_on_the_results": {"notes": ["Electrons: 1300 mₑ in the ab plane and 420 along c, with a harmonic mean of 770. Their density-of-states mass, with all bands and valleys, is 32.9 mₑ. At the edge's own wavevector, the next band of its spin lies 0.28 eV higher. Among the states within 0.1 eV of the edge, that vertical distance is no smaller.", "Holes: 28.0 mₑ in the ab plane and 1400 along c, with a harmonic mean of 41.6. Their density-of-states mass, with all bands and valleys, is 31.7 mₑ. At the edge's own wavevector, the next band of its spin lies 0.13 eV lower. Among the states within 0.1 eV of the edge, that vertical distance falls to zero.", "The magnetic cell is twice as large as the crystal's primitive cell. That folds the bands, so the next band can be the same one, brought from another wavevector."], "on_the_method": {"known_error": "We have no test on magnets or on bands as narrow as its electrons' and holes', whose masses depend strongly on the functional and the U, and whose real carriers often hop as small polarons."}}, "run_times": {"this_property": ["r²SCAN+U single point with band energies, 4 runs (16 atoms, 256 k-points, spin-polarised): from 10 s (bands at 58 k-points) to 25 s (bands at 320 k-points) on 16 vCPUs (AMD EPYC), summing to 67 s.", "BoltzTraP2, band interpolation and Boltzmann transport (16 atoms, 8 bands, 75 irreducible k-points): 4 s on 4 vCPUs (AMD EPYC).", "Together these used 18 vCPU-minutes."]}}